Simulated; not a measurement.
{"formula": "PuIn2Bi", "space_group": "P4/mmm", "property": "relaxed structure and formation energy", "method": {"name": "r²SCAN+rVV10", "program": "dft", "known_error": "On compounds of Pa to Cm in our tests, with or without rVV10, it missed over 50 measured formation enthalpies by 0.07 to 0.08 eV per atom and 147 volumes by 2.2% on average."}, "notes": ["A learned potential took the relaxation's first steps, and DFT finished it. No distortion of lower symmetry was looked for, except any that an order of spins or orbitals brings, so the crystal may be unstable against one.", "The values with spin–orbit coupling rest on a further run, with no atom moved and the spins started along c. All the others leave it out. With Pa to Cm we haven't tested the coupling's effect on the formation energy against measurement, and it can differ much between functionals and between programs.", "The hull is built from a list of measured and predicted phases of these elements, in the same method. Most of those were relaxed by a learned potential and then loosely by DFT, which in a few left the potential's cell as it was.", "In our tests the cohesive energies of Th to Cm missed by up to 1 eV per atom.", "Without spin–orbit coupling, which lowers free atoms of Tl, Pb, Bi and Po, the cohesive energy is too high.", "The density takes Pu's mass number as 244.", "The states at the Fermi level are averaged over about 0.1 eV.", "Our list of phases has no other structure of this formula, so none was compared.", "A partly filled 5f shell has several states in r²SCAN, and a calculation can end in one that is up to 0.1 eV per atom above the lowest, with another gap and another ranking of the magnetic orders. In our tests, r²SCAN's volumes for metals with moments on plutonium ran from 6% too small to 10% too large.", "The moments on plutonium are the spins alone, without the orbital moment, which opposes the spin and is usually as large or larger. The real moments on plutonium, and their order, may be quite different, and in many such metals they vanish. With five 5f electrons plutonium's real moment is about 1 μB at most, and with six it is zero, so a larger spin here doesn't mean a larger real moment.", "Plutonium has no stable isotope, so this crystal is radioactive.", "DFT can miss strong correlation in the 5f bands of plutonium, so the real states at the Fermi level may be quite different.", "r²SCAN+rVV10 can give a metal moments that are too large, or that the real one lacks, and can choose the wrong order."], "caution": "Some of these results are doubtful; see the notes after them.", "structure": {"cell": {"a": 4.636, "c": 4.879}, "sites": [["Pu", "1a", 0, 0, 0], ["In", "2e", 0, 0.5, 0.5], ["Bi", "1c", 0.5, 0.5, 0]], "relaxed_in": "r²SCAN+rVV10", "before_relaxation": {"source": "a calculated one from the Alexandria database", "space_group": "P4/mmm", "cell": {"a": 4.617, "c": 5.031}, "sites": [["Pu", "1a", 0, 0, 0], ["In", "2e", 0, 0.5, 0.5], ["Bi", "1c", 0.5, 0.5, 0]]}}, "values": {"formation_energy_eV_per_atom": -0.45, "energy_above_hull_meV_per_atom": 0, "cohesive_energy_eV_per_atom": 3.34, "band_gap_eV": 0.0, "states_at_fermi_level_per_eV_per_atom": 0.61, "unenhanced_sommerfeld_coefficient_mJ_per_K2_per_mol_of_atoms": 1.44, "density_g_per_cm3": 10.81, "volume_Å3_per_atom": 26.22, "magnetic_order": "antiferromagnetic", "kind_of_order_is_decided_in_this_method": true, "net_moment_μB_per_formula_unit": 0.0, "formation_energy_with_spin_orbit_eV_per_atom": -0.415, "band_gap_with_spin_orbit_eV": 0.0, "states_at_fermi_level_with_spin_orbit_per_eV_per_atom": 0.68, "dimensions_of_bonding": 3, "is_polar": false, "nearest_neighbours_Å": {"In–In": 3.28, "Pu–Bi": 3.28}, "neighbours": {"Pu": "4 Bi at 3.28 Å and 8 In at 3.37 Å [cuboctahedron]", "In": "4 In at 3.28 Å, 4 Pu at 3.37 Å and 4 Bi at 3.37 Å [cuboctahedron]", "Bi": "4 Pu at 3.28 Å and 8 In at 3.37 Å [cuboctahedron]"}, "lowest_mixture_of_other_formulas": [{"formula": "PuIn3", "space_group": "Pm-3m", "share_of_atoms": 0.5, "formation_energy_eV_per_atom": -0.42, "structure_is_from": "the Materials Project"}, {"formula": "PuInBi2", "space_group": "P4/mmm", "share_of_atoms": 0.5, "formation_energy_eV_per_atom": -0.436, "structure_is_from": "Alexandria"}], "energy_above_that_mixture_meV_per_atom": -21}, "notes_on_the_results": {"notes": ["The formation energy is relative to distorted δ-Pu (not its usual form, antiferromagnetic in r²SCAN+rVV10, unlike the real metal), fcc In and rhombohedral Bi.", "The relaxed crystal is itself among the listed phases, one from Alexandria.", "In its magnetic order, a distortion strains the crystal by up to 0.5%, which is averaged out in the structure that is given."]}, "run_times": {"relaxation_and_ground_state": ["The learned potential PET-OMat, first guess at the structure, which DFT may not use (4 atoms): 18 s on 4 vCPUs (AMD EPYC).", "r²SCAN+rVV10 single point, 6 runs (spin-polarised): from 10 s (4 atoms, 5×5×5 k-mesh) to 22 s (8 atoms, 200 k-points, light settings) on 4 vCPUs (AMD EPYC), summing to 86 s.", "r²SCAN+rVV10 single point, 4 runs (8 atoms, spin-polarised): from 15 s to 66 s (both of those: 216 k-points, light settings) on 16 vCPUs, summing to 2.3 min.", "r²SCAN+rVV10 relaxation (4 atoms, 320 k-points, spin-polarised, 5 steps): 36 s on 4 vCPUs (AMD EPYC).", "r²SCAN+rVV10 relaxation, 3 runs (spin-polarised, 5 steps): from 82 s (4 atoms, 2,016 k-points) to 7.3 min (8 atoms, 448 k-points) on 16 vCPUs (Intel Xeon), summing to 11 min.", "r²SCAN+rVV10 single point with band energies (8 atoms, 448 k-points, bands at 189 k-points, spin-polarised): 3.0 min on 16 vCPUs (Intel Xeon).", "r²SCAN+rVV10 single point with density of states (8 atoms, 147 k-points, 1,176-point k-mesh for the density of states, spin-polarised): 35 s on 16 vCPUs (Intel Xeon).", "r²SCAN+rVV10+SOC single point with density of states (8 atoms, 147 k-points, 1,176-point k-mesh for the density of states): 6.5 min on 16 vCPUs (Intel Xeon).", "Together these used 6.5 vCPU-hours."]}}